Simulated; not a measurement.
{"formula": "Sr8PtSi2O14", "space_group": "C2", "property": "point defect", "of": {"defect": "Sr vacancy", "site": ["Sr", "4c", 0.0924, 0.4808, 0.4596]}, "method": {"name": "r²SCAN supercell at one k-point, searched from several starting structures in PBEsol, corrected for its size, and set against HSE06's band edges", "program": "VASP 6.6.1, with our DFT code for the band edges and the permittivity, and pydefect 0.10.1 for the correction", "known_error": "This sort of defect wasn't checked systematically, but donors' levels deeper than 0.1 eV were 0.4 eV from measured ones on average, and anion vacancies' 0.6 eV; formation energies were 0.5 eV off for Schottky and Frenkel pairs, nearly all in halides, and a like calculation of neutral oxygen vacancies was 0.8 eV off."}, "notes": ["The band edges are HSE06's, by our DFT code, 4.0 eV apart. Aligned by the mean electrostatic potential, HSE06's valence-band top lies 0.89 eV below r²SCAN's, and its conduction-band bottom 0.47 eV above r²SCAN's, whose gap is 2.67 eV with the supercell's settings. These values leave out spin–orbit coupling, which narrows the ground state's gap by 0.10 eV. Unless it is said below, a deep level stays put while those edges move, so its depth changes by that edge's shift.", "The remaining notes are on the crystal's structure and ground state.", "In our tests on compounds of Rh, Ir, Pd, Pt or Au with oxygen or a halogen, the gap in r²SCAN was typically 30 to 50% narrower than HSE06's, which may itself be too wide."], "caution": "Some of these results are doubtful; see the notes after them.", "structure": {"cell": {"a": 18.93, "b": 5.729, "c": 7.183, "beta": 110.54}, "sites": [["Sr", "4c", 0.0225, 0, 0.8007], ["Sr", "4c", 0.0924, 0.4808, 0.4596], ["Sr", "4c", 0.167, 0.5014, 0.9956], ["Sr", "4c", 0.1852, 0.9958, 0.292], ["Pt", "2a", 0, 0.5003, 0], ["Si", "4c", 0.1712, 0.9787, 0.7063], ["O", "4c", 0.0383, 0.5033, 0.7598], ["O", "4c", 0.0802, 0.261, 0.1414], ["O", "4c", 0.0799, 0.7381, 0.1406], ["O", "4c", 0.0874, 0.0205, 0.541], ["O", "4c", 0.1737, 0.0283, 0.9315], ["O", "4c", 0.1974, 0.7086, 0.6965], ["O", "4c", 0.2302, 0.1551, 0.6565]], "relaxed_in": "r²SCAN", "starting_structure": "a calculated one from the Materials Project"}, "values": {"stable_charges": null, "transition_levels": null, "formation_energy_with_fermi_level_at_valence_band_top_eV": null, "formation_energy_with_fermi_level_in_mid_gap_eV": null}, "ground_state": {"method": "r²SCAN", "program": "our DFT code", "energy_above_hull_meV_per_atom": 3, "magnetic_order": "none"}, "notes_on_the_results": {"notes": ["Charges from +2 to −2 were calculated, in a supercell of 100 atoms whose images lie 10.1 Å apart. There, at one mean-value k-point, away from Γ, VASP relaxed 41 defect structures with PBEsol, and then, with r²SCAN, the best at each charge that the defect held. A relaxation stops, often at its first step in the second functional, once it is predicted to gain under 4 meV more in the first or 8 meV in the second, and that gain is counted. One that runs out of steps may have up to 50 meV left. The size correction (after Kumagai and Oba) uses a static permittivity of 12.1 to 19.3 by axis. Of three sites it is on the one that is lowest at a charge of −2, by 0.03 and 0.47 eV in PBEsol. Its other charges were started only there, and on another site its levels may differ. Of the four sites that Sr has, only three were calculated.", "The defect's levels aren't settled, since at a charge of −1 a run didn't finish or didn't settle.", "The study goes on without counting those runs of the defect, so none of the numbers below is settled. As the Fermi level rises through the gap, the defect's charge goes from 0 to −1, then −2. (0/−1) isn't settled: at a charge of 0, a further hole may well be held like the one before it, but this method can't show by how much. (−1/−2) lies 1.35 eV above the valence-band top and 2.68 eV below the conduction-band bottom: its hole traps itself on a single Pt (one with 6 O neighbours). That comes from the closed shell's own orbital, counted from the band edge, which avoids the self-interaction that spreads such a carrier. This level moves with that edge, so HSE06's shift is no part of its depth. It isn't known whether the defect can turn positive.", "At a charge of −2, its 6 nearest O (at first 2.43 to 2.71 Å away) move about 0.2 Å outwards. At a charge of −1 the defect has the trapped hole. 55% of its orbital is on one Pt, with 32% in all on three O nearby. The Pt's 6 bonds to O, of 2.02 to 2.11 Å, shorten by between 0.00 and 0.07 Å. Farther out, one Sr at 3.18 Å moves most, by 0.12 Å outwards.", "Formation energy, not settled: −0.02 eV with the Fermi level in mid-gap (2.51 eV or less at the valence-band top and −4.05 eV at the conduction-band bottom), under the conditions of growth that favour the defect most, with a chemical potential, counted from the element at 0 K, of −5.12 eV for Sr, in equilibrium with O₂ gas at 1000 K and 1 bar, solid Sr₄PtO₆ from the Materials Project and solid SrPt₂O₄ (structure by analogy). Under the conditions that favour it least, it costs 0.95 eV more. Where the energy is below zero, the defect would form until it had moved the Fermi level. These energies put the crystal 3 meV per atom above its competing phases of other formulas, which is within the functional's error, so it is taken as level with them, which narrows the chemical potentials' range or fixes them.", "At a charge of −1 the defect can capture an electron from the conduction-band bottom, which frees 2.68 eV. Its luminescence isn't settled, since its levels aren't, so these numbers are only for information. The atoms then move, by 2.5 amu^½ Å in mass-weighted distance, and give 0.83 eV to phonons, so the emission peaks at 1.85 eV. Of that relaxation, 0.36 eV is the correction for the cell's size, mostly for the ions' polarisation beyond it. The motion and its forces are only those within the cell. By the forces that set off that motion, the phonons' mean energy is 67 meV, and so the Huang–Rhys factor is 12. That makes the band 0.55 eV wide at half its height in the cold, and 0.60 eV at 300 K. The two states' parabolas cross 1.0 eV up, which is the classical barrier to capture without light. Any error in HSE06's gap passes into these energies.", "At a charge of +2, 0 and −1 at least one starting structure didn't settle, or rearranged the whole cell, and is left out. At a charge of 0 or above, the vacancy's holes can bond the anions around it in many ways. So further starting structures brought those anions together, or moved one towards the empty site. The most promising new structures, if any, were also relaxed in r²SCAN, and count where it finds them clearly lower. A still lower one isn't ruled out.", "These further numbers aren't settled. By r²SCAN's own states, at 0 and −2, without the trapped one, (0/−2) lies 0.39 eV above the valence-band top."]}, "run_times": {"this_property": ["Our DFT code, r²SCAN single point (25 atoms, 24 k-points): 17 s on 4 vCPUs (AMD EPYC).", "Our DFT code, HSE06 single point with band energies (25 atoms, 36 k-points, bands at 3 k-points): 3.5 min on 16 vCPUs (AMD EPYC).", "Our DFT code, r²SCAN single point with band energies (25 atoms, 48 k-points, bands at 4 k-points): 38 s on 4 vCPUs (AMD EPYC).", "Our DFT code, r²SCAN DFPT Γ-point phonons, permittivity and Born charges with their ground state (25 atoms, 48 k-points, further k-points of its own for the field's response): 2.1 min on 16 vCPUs (AMD EPYC).", "pydefect, finite-size charge corrections, 34 runs: 2 to 6 s each on 4 vCPUs, summing to 90 s.", "Its runs, timed or not, include those on the perfect crystal, and any on an element, but not those behind its hull of competing phases."]}}